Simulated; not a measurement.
{"property": "core-level binding energies and their shifts (XPS)", "surface": "hydroxylated α-Al₂O₃(0001), with 15.3 bridging OH per nm²", "species": "MoF6 (molybdenum hexafluoride), adsorbed whole. Its Mo is bonded to 1 O of the surface. It accepts 6 hydrogen bonds. Within the slab 1 Al–O bond opened.", "structure_from": "r²SCAN+rVV10 in our DFT code relaxed it, after a search with a learned potential. It's a structure in which the adsorbate stays whole, but not the lowest.", "series": ["Core levels after adsorption of compounds of Mo on hydroxylated α-Al₂O₃(0001), with 15.3 bridging OH per nm², changing the ligands", "Core levels after adsorption of the compounds MF6 on hydroxylated α-Al₂O₃(0001), with 15.3 bridging OH per nm², changing the central atom M", "Core levels after adsorption of MoF6 on hydroxylated crystalline oxides, changing the oxide", "Core levels after adsorption of MoF6 on the metals, nitrides and oxides that meet in selective deposition, changing the surface", "Core levels after adsorption of MoF6 on α-Al₂O₃(0001), changing how the surface is ended"], "slab": "The slab was cut from the bulk crystal, with 4 Al–O₃–Al layers, of which the lowest is held. Each outer Al was replaced by three H. Its back is bare and relaxed. Here its cell has 49 Al, 84 O, 21 H, Mo and 6 F in all, on 1.37 nm², which makes 0.73 of the added species per nm².", "definition": "A binding energy is the energy that takes one electron out of that atom's core shell, with the other electrons relaxed and the nuclei held, as in the main line of an X-ray photoelectron spectrum (XPS). It counts from the clean face's vacuum level, with the substrate's own lines held where they are on the clean face, as spectra are aligned in practice. A measured spectrum counts from the sample's Fermi level, and so lies several eV lower, so it's the distances between the lines here, the substrate's included, that compare with one. A shift is this line less the other, so that a positive one is a higher binding energy. Its initial-state part is the change in the depth of the shell's Kohn–Sham level without a hole, and its final-state part is the rest, which is negative where the hole is better screened. Satellites, multiplets and vibrations are left out.", "method": "Plane-wave PAW DFT in VASP 6.6.1, in r²SCAN, HSE06 and PBEsol, all on that one structure, with a cutoff of 450 eV, real-space projectors, Gaussian smearing of 0.05 eV, the Γ point, and the Coulomb kernel cut off across the vacuum. The PAW files are Al_GW, O, H, Mo_sv and F. Each energy is the difference of two self-consistent total energies, with and without the hole (ΔSCF). The hole is spherical and has no spin, and the rest of the core is frozen. The runs have no spin. The electron leaves the slab. Our own classical correction turns the thin slab, with a hole in every cell, into a thick solid with one hole. It treats the hole as a charge in a layered dielectric (after Komsa and Pasquarello, Phys. Rev. Lett. 110, 095505, 2013), whose permittivity is the slab's own answer to a field in r²SCAN. With a hole the bands' fillings are held, with few or no empty bands, so VASP's warnings of too few bands and of their order are expected. The energy is minimised until a step gains under 3 meV, or for at most 16 steps (twice, if those still gain over 30), in PBEsol from the ground state's orbitals, and then in each other functional from the last one's. That aims at the state which grows out of the ground state, though where the hole pulls an empty level down, electrons can drift into it. Charges are Bader's, from critic2, and count the hole's own. They're only a rough guide to a shift, since a hole makes its atom's basin swell, and the border between two atoms of one element moves easily. So a species' gain of Bader electrons overstates what the hole draws from the slab, most of all where its atom is bonded to the surface. A bond here is a distance within about 0.4 Å of the sum of two covalent radii.", "scale": "", "known_errors": "Our lab check was on OH, water and small molecules on oxides, half of them on TiO₂. r²SCAN missed 14 measured shifts between two lines of one element in one sample by 0.30 eV on average, or 11% of their mean size (HSE06 by 0.31 eV and PBEsol by 0.29 eV), and by 1.1 at most, and had the right sign in 14 of the 14 of 0.2 eV or more. It missed 4 distances between lines of unlike elements by 0.34 eV on average, or 0.16% (HSE06 by 0.26 eV and PBEsol by 0.53 eV), and by 0.5 at most. That met our own marks. It had no case like this one, with such a species on this sort of substrate, so these values' errors may be larger. A transition metal's own line in a compound is less sure: r²SCAN missed 6 measured shifts of Ti, Cr, Fe and Co between gases by 0.45 eV on average, or 18% (HSE06 by 0.30 eV). The scale of Mo and Al is set in a metallic crystal, and carries over to other materials less well. On such scales r²SCAN's binding energies of gases were off from measurements by -0.1 to +0.1 eV for Sn, -1.2 to -0.3 eV for Ti, -1.1 to -0.3 eV for Cr, +0.3 to +0.4 eV for Fe and +0.2 to +0.9 eV for Co (at most 0.3%), and no other element was tested. A distance between such a line and another element's has that error too, and shifts between like compounds should be surer. On the molecules by which we chose the PAW files, r²SCAN's shifts differed on average from those of all-electron PySCF, whose whole core relaxes, by 0.17 eV for Mo (3%; 4 molecules; 0.04 eV in the final-state part alone), 0.03 eV for F (3%; 8 molecules; 0.01 eV in the final-state part alone), 0.03 eV for O (2%; 8 molecules; 0.05 eV in the final-state part alone) and 0.15 eV for Al (6%; 6 molecules; 0.09 eV in the final-state part alone). In tests on a few insulators and semiconductors, a line moved by 0.03 eV on average and 0.16 at most with the holes twice as far apart, at the same coverage (21 holes, in PBEsol); by 0.03 eV on average and 0.10 at most with a thicker slab (9 holes, in PBEsol); by 0.01 eV on average and 0.08 at most with a finer k-mesh (15 holes, in PBEsol); by 0.03 eV on average and 0.13 at most with a cutoff of 600 eV and exact projectors (9 holes, in r²SCAN). Between our thin slabs of one compound, the distance of the substrate's own lines from each other varies by up to about 0.4 eV (0.7 in SrTiO₃). No shift of a surface species from a free molecule was checked against measurements, and such a one also has the error of the face's vacuum level. The lines are for this coverage, and include the field of the species in the other cells. In three PBEsol tests outside metals, a quarter of the coverage moved a line by 0.14 to 0.37 eV, or 14 to 27% of the species' change to the vacuum level. A line also depends on its structure: bonds 0.02 Å shorter moved one molecule's Hf 4f by 0.22 eV.", "substrate": {"about": "Its own lines are of a hole on one atom near the clean slab's middle, which is only 4 Å under its outermost atoms, moved by their initial-state shifts to the mean of that element's atoms there.", "binding_energy_eV": {"Al 2p3/2": {"r²SCAN": 77.52, "HSE06": 77.42, "PBEsol": 77.28}, "O 1s": {"r²SCAN": 534.24, "HSE06": 534.16, "PBEsol": 534.34}}, "standard_deviation_of_those_atoms'_levels_in_r²SCAN_eV": {"Al": 0.13, "O": 0.04}, "electronic_permittivity_in_the_slab's_middle_in_r²SCAN": 3.2, "change_of_the_vacuum_level_from_the_clean_face's_in_r²SCAN_eV": 1.45}, "lines": [{"line": "Mo 3d5/2", "atom": "Mo1", "which_is": "Mo in MoF6, bonded to 6 F, and to O of the surface", "atoms_like_it_with_itself": 1, "bond_lengths_ang": {"F": [1.83, 1.9, 1.9, 1.91, 1.92, 1.93], "surface O": [1.95]}, "height_over_the_clean_face's_outermost_heavy_atom_ang": 2.4, "binding_energy_eV": {"r²SCAN": null, "HSE06": null, "PBEsol": null}}, {"line": "F 1s", "atom": "F2", "which_is": "F in MoF6, bonded to Mo", "atoms_like_it_with_itself": 5, "bond_lengths_ang": {"Mo": [1.91]}, "hydrogen_bonds": ["accepted from O, 1.93 Å from the H"], "height_over_the_clean_face's_outermost_heavy_atom_ang": 2.4, "rerun": "So r²SCAN and HSE06 were run again from r²SCAN's own ground state, which stops sooner, with less of that transfer, and those are the values here. Where a transfer is real, the first value may be the better one. PBEsol's correction for the images takes the new dipole too. At first r²SCAN gave 688.63 eV.", "doubt": "Its energy was slow to settle, probably as electrons drifted into a level that the hole pulls down. So every functional's value may include some or all of that transfer, and a measured line may be split, or lie higher. ", "binding_energy_eV": {"r²SCAN": 688.84, "HSE06": 688.93, "PBEsol": 688.79}, "shifts": [{"from": "free MoF6's F bonded to Mo", "eV": {"r²SCAN": -4.31, "HSE06": -4.28, "PBEsol": -4.31}, "initial-state_part_in_r²SCAN_eV": -3.07, "final-state_part_in_r²SCAN_eV": -1.24}], "in_r²SCAN": {"bader_charge_without_and_with_the_hole_e": [-0.6, 0.02], "species'_gain_of_bader_electrons_with_the_hole": 0.33, "range_of_the_like_atoms'_initial-state_shifts_from_this_one_eV": [-0.05, 0.26], "correction_for_the_hole's_images_already_included_eV": 2.41}}, {"line": "F 1s", "atom": "F3", "which_is": "F in MoF6, bonded to Mo", "atoms_like_it_with_itself": 1, "bond_lengths_ang": {"Mo": [1.83]}, "height_over_the_clean_face's_outermost_heavy_atom_ang": 4.2, "rerun": "So r²SCAN and HSE06 were run again from r²SCAN's own ground state, which stops sooner, with less of that transfer, and those are the values here. Where a transfer is real, the first value may be the better one. PBEsol's correction for the images takes the new dipole too. At first r²SCAN gave 689.07 eV.", "doubt": "Its energy was slow to settle, probably as electrons drifted into a level that the hole pulls down. So every functional's value may include some or all of that transfer, and a measured line may be split, or lie higher. The hole draws much of an electron from the slab, although it lies over 4 Å above the surface. That state may be weak in a spectrum, whose main line would then lie higher.", "binding_energy_eV": {"r²SCAN": 689.37, "HSE06": 689.54, "PBEsol": 689.24}, "shifts": [{"from": "free MoF6's F bonded to Mo", "eV": {"r²SCAN": -3.78, "HSE06": -3.68, "PBEsol": -3.85}, "initial-state_part_in_r²SCAN_eV": -2.19, "final-state_part_in_r²SCAN_eV": -1.59}], "in_r²SCAN": {"bader_charge_without_and_with_the_hole_e": [-0.54, 0.07], "species'_gain_of_bader_electrons_with_the_hole": 0.5, "correction_for_the_hole's_images_already_included_eV": 2.51}}, {"line": "O 1s", "atom": "O4", "which_is": "surface O bonded to H and Al, and to Mo of the species", "atoms_like_it_with_itself": 1, "bond_lengths_ang": {"H": [1.05], "Al": [2.03], "species Mo": [1.95]}, "hydrogen_bonds": ["donated to O, 1.53 Å from the H"], "height_over_the_clean_face's_outermost_heavy_atom_ang": 0.5, "rerun": "So r²SCAN and HSE06 were run again from r²SCAN's own ground state, which stops sooner, with less of that transfer, and those are the values here. Where a transfer is real, the first value may be the better one. PBEsol's correction for the images takes the new dipole too. At first r²SCAN gave 536.14 eV.", "doubt": "Its energy was slow to settle, probably as electrons drifted into a level that the hole pulls down. So every functional's value may include some or all of that transfer, and a measured line may be split, or lie higher. ", "binding_energy_eV": {"r²SCAN": 536.35, "HSE06": 536.4, "PBEsol": 536.29}, "shifts": [{"from": "the substrate's own line", "eV": {"r²SCAN": 2.11, "HSE06": 2.24, "PBEsol": 1.95}, "initial-state_part_in_r²SCAN_eV": 2.49, "final-state_part_in_r²SCAN_eV": -0.38}], "in_r²SCAN": {"bader_charge_without_and_with_the_hole_e": [-1.27, -0.82], "correction_for_the_hole's_images_already_included_eV": 2.34}}, {"line": "Al 2p3/2", "atom": "Al5", "which_is": "surface Al bonded to 5 O", "atoms_like_it_with_itself": 1, "bond_lengths_ang": {"O": [1.79, 1.85, 1.85, 1.86, 1.89]}, "height_over_the_clean_face's_outermost_heavy_atom_ang": -1.4, "binding_energy_eV": {"r²SCAN": 77.99, "HSE06": 77.92, "PBEsol": 77.75}, "shifts": [{"from": "the substrate's own line", "eV": {"r²SCAN": 0.47, "HSE06": 0.51, "PBEsol": 0.47}, "initial-state_part_in_r²SCAN_eV": 0.29, "final-state_part_in_r²SCAN_eV": 0.18}], "in_r²SCAN": {"bader_charge_without_and_with_the_hole_e": [2.5, 2.96], "correction_for_the_hole's_images_already_included_eV": 2.12}}], "agreement_of_the_functionals": {"shifts_whose_sign_they_agree_on": 4, "shifts_whose_sign_they_disagree_on": 0, "their_mean_span": "0.13 eV, or 5% of the shifts' mean size"}, "clean_face's_top_atoms'_binding_energies_in_r²SCAN_eV": ["O bonded to H and 2 Al, 0.0 Å deep: 535.89", "Al bonded to 6 O, 0.9 Å deep: 77.47", "Al bonded to 6 O, 1.2 Å deep: 77.80", "O bonded to 4 Al, 2.2 Å deep: 534.48"], "structure": {"about": "In Å, with z along the outward normal. The atoms with lines are numbered, and the rest of the species and the slab's nearest atoms follow.", "cell_ang": [[12.576, 0.0, 0.0], [-6.288, 10.891, 0.0], [0.0, 0.0, 21.0]], "atoms": ["Mo1 0.00 0.00 0.00", "F2 0.08 -1.91 0.01", "F3 0.04 -0.02 1.83", "O4 0.06 0.05 -1.95", "Al5 -1.82 0.71 -3.77", "F 1.85 -0.53 -0.04", "F -1.19 1.50 0.09", "F -1.78 -0.66 -0.15", "F 1.06 1.57 -0.05", "H 0.97 0.51 -2.22", "H -1.77 1.90 -1.53", "H -2.68 -0.18 -1.59", "O -3.35 1.13 -4.61", "O -0.55 1.79 -4.57", "O -1.28 -0.89 -4.51", "O -1.89 2.06 -2.48", "O -2.85 -0.28 -2.54", "H 0.91 2.77 -1.56", "H -0.79 -2.69 -1.53", "H 2.77 0.33 -1.54", "H 1.85 -1.82 -1.57", "Al 0.10 -1.46 -3.31", "O 2.48 0.59 -2.43", "O 1.65 -1.92 -2.51", "Al -4.45 0.16 -3.30", "O -1.06 -2.50 -2.43", "O 0.73 2.82 -2.50", "Al -0.81 3.26 -3.29", "O 1.18 -0.44 -4.51", "H -4.11 2.32 -2.39", "O -2.21 3.72 -4.57", "H -3.17 -2.36 -2.38", "Al -3.54 2.77 -5.44"]}, "run_times": ["the ground state of a slab in VASP, in PBEsol and then r²SCAN and then HSE06, with its answer to a field (161 atoms): 2,114 s on 16 vCPUs (Intel Xeon).", "a core hole of a slab in VASP, in PBEsol and then r²SCAN and then HSE06, 5 runs (161 atoms): 1,132 to 2,430 s each on 16 vCPUs (AMD EPYC, Intel Xeon).", "a core hole of a slab in VASP, in r²SCAN and then HSE06, 3 runs (161 atoms): 1,405 to 3,142 s each on 16 vCPUs (AMD EPYC)."]}